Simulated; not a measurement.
{"formula": "Lu2SiO5", "space_group": "P2_1/c", "property": "surface energy and band edges", "of": {"face": "(1 0 -1)", "termination": "O, with O at 0.52 Å, O at 0.72 Å and Lu at 0.80 Å beneath it as cut"}, "method": {"name": "r²SCAN on a slab, with HSE06 for the band edges that are marked so", "program": "dft", "known_error": "In our tests on ten faces, ionisation energies were on average 0.4 eV off in HSE06 and 0.8 in r²SCAN, and up to 1.1 and 1.7 too low (MgO), and seven faces' affinities 0.3 and 0.4 eV off on average, and up to 0.9 and 1.2; the surface energy is untested."}, "notes": ["The band edges are the crystal's own, and leave out the face's states in the gap.", "The cut parts a slightly buckled plane of atoms, and a face that ends in the whole plane can have very different values.", "The cut breaks 15.0 Lu–O (2.20 to 2.57 Å) bonds per nm², for the two new faces together.", "The slab is bare and stoichiometric. A learned potential (PET-OMat) chose its cut and starting positions, from which r²SCAN relaxed it, with its middle held. A reconstruction may have been missed.", "The remaining notes are on the crystal's structure and ground state.", "A real form can lie above another if it is made at high pressure or temperature. DFT can also misrank two forms, as r²SCAN puts rutile above anatase, and hcp Co above bcc.", "The gap in r²SCAN is typically 20 to 30% too narrow, by our tests."], "caution": "The crystal's structure or ground state is in some doubt; see the notes after the results.", "values": {"surface_energy_J_per_m2": 0.96, "ionisation_energy_eV": 6.98, "electron_affinity_eV": 1.75, "ionisation_energy_hse06_eV": 7.78, "electron_affinity_hse06_eV": 1.43, "gap_at_face_eV": 4.91, "filled_surface_states_above_valence_top_eV": 0.19, "empty_surface_states_below_conduction_bottom_eV": 0.13, "tensile_surface_stress_averaged_over_directions_N_per_m": 1.9, "outer_atoms_move_out_from_slab_middle_A": {"O": -0.1}}, "structure": {"cell": {"a": 9.044, "b": 6.636, "c": 6.609, "beta": 101.55}, "sites": [["Lu", "4e", 0.0328, 0.1187, 0.2296], ["Lu", "4e", 0.3557, 0.141, 0.0082], ["Si", "4e", 0.2978, 0.5966, 0.0002], ["O", "4e", 0.1081, 0.1216, 0.925], ["O", "4e", 0.1152, 0.6455, 0.9769], ["O", "4e", 0.2884, 0.0599, 0.3023], ["O", "4e", 0.3565, 0.0632, 0.6842], ["O", "4e", 0.3993, 0.704, 0.5031]], "relaxed_in": "r²SCAN", "starting_structure": "a measured one from the Crystallography Open Database", "slab": {"atoms": 96, "thickness_A": 17.4, "surface_cell": {"a": 6.64, "b": 10.08, "gamma": 90.0}}}, "ground_state": {"method": "r²SCAN", "program": "dft", "energy_above_hull_meV_per_atom": 19, "magnetic_order": "none"}, "notes_on_the_results": {"notes": ["The remaining notes are on the crystal's structure and ground state.", "The crystal lies 19 meV per atom above another structure of this formula, a measured one (COD 2300211) in space group C2/c."]}, "run_times": {"this_property": ["The learned potential PET-OMat, first guess at the structure, which DFT may not use (32 atoms): 12 s on 4 vCPUs (AMD EPYC).", "The learned potential PET-OMat, screening and relaxations of candidate slabs, 3 runs (at most 128 atoms): from 4.2 min (1 face) to 16 min (15 faces) on 16 vCPUs (AMD EPYC), summing to 26 min.", "r²SCAN relaxation in a fixed cell, 6 runs (cell with vacuum): from 31 s (64 atoms, 9 k-points, 6 steps) to 66 s (96 atoms, 6 k-points, 7 steps) on 16 vCPUs (AMD EPYC), summing to 4.7 min.", "r²SCAN single point, 10 runs: from 10 s (32 atoms, 48 k-points) to 61 s (96 atoms, 12 k-points, cell with vacuum) on 16 vCPUs (AMD EPYC), summing to 5.6 min.", "r²SCAN single point, 2 runs: 32 s (32 atoms, 40 k-points) and 36 s (64 atoms, 4 k-points, cell with vacuum) on 4 vCPUs (AMD EPYC).", "r²SCAN single point with band energies, 3 runs (96 atoms, cell with vacuum): from 86 s (16 k-points, bands at 16 k-points) to 1.7 min (12 k-points, bands at 17 k-points) on 16 vCPUs (AMD EPYC), summing to 4.7 min.", "r²SCAN single point with band energies, 2 runs (32 atoms, bands at 1 k-point): 18 s (18 k-points) and 23 s (24 k-points) on 4 vCPUs (AMD EPYC).", "HSE06 single point with band energies (32 atoms, 18 k-points, bands at 2 k-points): 42 s on 16 vCPUs (AMD EPYC).", "HSE06 single point, 3 runs (64 atoms, 4 k-points, cell with vacuum): 63 to 77 s each on 16 vCPUs (AMD EPYC), summing to 3.5 min.", "Together these used 12 vCPU-hours.", "These runs were for 3 cuts of its faces together."]}}